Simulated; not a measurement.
{"capacitor": "A film of polar (Pca2₁) ZrO₂ (001), 8 cation planes thick, at the polar bulk's lattice, between Mo(110) electrodes, with 1 O added for each outermost cation at the top face", "model": "It's a periodic stack at 0 K, which starts as one domain with abrupt, coherent interfaces, though the search may move their outermost anions. One slab of the electrode joins the film's top to the next image's bottom, which shorts the capacitor. The cell's area is 80.0 Å², each plane has 6 of the film's cations, and the electrodes are strained onto it. Unless a change is named, the film starts stoichiometric, with each face ending in half of a plane of O, one for each outermost cation. Polarisation is counted from the cubic fluorite's, with every O kept between its two planes of cations.", "method": "Plane-wave PAW DFT in VASP 6.6.1 at 520 eV, with 2 irreducible k-points, Gaussian smearing of 0.15 eV and no spin. For each face the learned potential PET-MAD proposed structures, from a basin-hopping search of the registry and the outermost atoms' places, at one orientation of the electrode. Where it found several low ones, they were ranked by three DFT steps each, in a film of 6 cation planes whose middle was held as in the bulk. The whole stack's atoms and its third cell vector were then relaxed in r²SCAN+rVV10, with PET-MAD proposing the steps. Every other method is a single point on that structure. A barrier is the distance from the Fermi level to the film's band edge, extrapolated to its outermost cations along the straight line of the electrostatic potential at its middle's atoms, whose slope is the field. In a polar (001) fluorite that line is fitted with a tail from each face, which falls to 31% a plane, so its field is the one that the middle would have without the faces' distortions. r²SCAN+rVV10's edges are those of a crystal that repeats the film's middle, on a Γ-centred mesh and without spin–orbit coupling. Each other method's edges are those, moved by its difference from r²SCAN+rVV10 in the bulk. r²SCAN+rVV10, PBEsol, LDA and RPBE, whose gaps are too small, are each self-consistent in the whole stack, as is TASK, whose gap is wider. The values with HSE06's edges keep r²SCAN+rVV10's potential and Fermi level in the stack. The polarisation is the Berry phase of the crystal that repeats the middle, and the displacement field adds the electrons' response to the film's field, by PBEsol's optical permittivity. A layer's offset is null where it lacks a fifth or more of the bulk's anions. A contact is a pair within 1.2 times the sum of its covalent radii, and isn't a bond where anions lie between two metals.", "known_errors": "These ideal interfaces miss our marks against measured ones, which are rough, oxidised and full of defects. Our 52 barriers with HSE06's edges are a mean of 0.6 eV (28%) off, counting three that we couldn't calculate as wholly wrong, and their changes between electrodes 0.47 eV (94%), with 71% of signs right. In GaN the Fermi level always came out too near the valence band, by up to 1.2 eV. In our own tests, HSE06 in the whole stack differed from its edges alone by a mean of 0.15 eV, and by up to 0.7 (25%). An electrode twice as thick moved two stacks' barriers by up to 0.07 eV (3%), and Quantum ESPRESSO matched VASP's PBEsol barriers to a mean of 0.01 eV (under 1%). The barriers' changes on switching also miss our mark. Eight are a mean of 0.7 eV (130%) from measured ones, which is worse than guessing no change. SrRuO₃'s screening length on BaTiO₃ is 2.1 and 3.4 times two measured ones. An electrode twice as thick moved two stacks' changes by 0.05 eV (14 and 10%). The four built-in voltages that we checked against measurements were a mean of 1.3 V (about 190%) off, and two had the wrong sign. These energies have no measured values to be checked against. Faces of nearly the same energy can have very different barriers, and the search can miss a lower one. Between HfO₂, Hf₀.₅Zr₀.₅O₂ and ZrO₂ on one electrode, beyond the usual shift between those films, 30% of the barriers differed by over 0.25 eV (14% of their mean), and the worst by 2.5 eV, which can reverse the change on switching. So such a difference may come from the face that was found, and not from the film or electrode.", "numerical_checks": {"polarised_upwards": "The relaxation took 7 DFT points, and left a largest force of 0.027 eV/Å. With the faces' tails fitted, r²SCAN+rVV10's voltage across the film, as the top's barrier less the bottom's, is 0.03 V, where a plain line gives -0.03. A single point with spin ended with no moment over 0.05 µB. A finer k-mesh moves PBEsol's barriers by up to 0.007 eV (0.2% of its gap), and the voltage across the film from 0.036 to 0.029 V (by 19%).", "polarised_downwards": "The relaxation took 7 DFT points, and left a largest force of 0.027 eV/Å. With the faces' tails fitted, r²SCAN+rVV10's voltage across the film, as the top's barrier less the bottom's, is 0.31 V, where a plain line gives 0.47. A single point with spin ended with no moment over 0.05 µB. A finer k-mesh moves PBEsol's barriers by up to 0.032 eV (0.8% of its gap), and the voltage across the film from 0.229 to 0.196 V (by 14%)."}, "doubts": ["Some of these results are doubtful; see the notes after them."], "the_film's_bulk": {"lattice": "stress-free", "atoms_in_its_cell": 12, "that_cell's_r²SCAN+rVV10_edges_A": [5.269, 5.059, 5.081], "angles_deg": [90.0, 90.0, 90.0], "gaps_eV": {"r²SCAN+rVV10": 4.39, "PBEsol": 3.83, "LDA": 3.79, "RPBE": 3.93, "TASK": 5.1, "HSE06": 5.53}, "the_polar_phase's_r²SCAN+rVV10_polarisation_across_the_film_uC_per_cm2": 54.3, "its_PBEsol_optical_permittivity": 5.43}, "the_electrodes": {"crystal": "bcc Mo", "face": "Mo(110)", "r²SCAN+rVV10_bulk_a_b_c_A": [3.14, 3.14, 3.14], "principal_strains_to_fit_the_film_percent": [3.0, 1.2], "atomic_planes": 5, "atoms_in_its_first_plane": {"Mo": 11}}, "on_switching": {"about": "Each polarity has its own lowest interfaces, so these include any change in their bonding or registry, which a real electrode may not follow. The effective screening length is ε₀ times the barrier's change over the displacement field's, and is negative where that bonding outweighs the imperfect screening.", "the_bottom_electrode": {"electron_barrier_with_the_polarisation_pointing_away_less_towards_it_eV": {"r²SCAN+rVV10": 0.0, "PBEsol": 0.0, "LDA": 0.01, "RPBE": 0.0, "TASK": -0.01, "the_methods_agree_in_sign": "too close to tell", "PBEsol_on_a_finer_k-mesh": -0.02}, "r²SCAN+rVV10_effective_screening_length_A": 0.0}, "the_top_electrode": {"electron_barrier_with_the_polarisation_pointing_away_less_towards_it_eV": {"r²SCAN+rVV10": 0.28, "PBEsol": 0.19, "LDA": 0.19, "RPBE": 0.2, "TASK": 0.37, "the_methods_agree_in_sign": "yes", "PBEsol_on_a_finer_k-mesh": 0.19}, "r²SCAN+rVV10_effective_screening_length_A": 0.024}, "built-in_voltage_as_the_top's_electron_barrier_less_the_bottom's_interpolated_to_no_displacement_field_V": {"r²SCAN+rVV10": 0.17, "PBEsol": 0.14, "LDA": 0.14, "RPBE": 0.14, "TASK": 0.23, "the_methods_agree_in_sign": "yes"}, "mean_of_the_two_electron_barriers_upwards_less_downwards_eV": {"r²SCAN+rVV10": -0.14, "PBEsol": -0.09, "LDA": -0.09, "RPBE": -0.1, "TASK": -0.19, "the_methods_agree_in_sign": "yes"}, "energy_polarised_upwards_less_downwards_J_per_m2": {"r²SCAN+rVV10": -0.34, "PBEsol": -0.3, "LDA": -0.34, "RPBE": -0.22, "the_methods_agree_in_sign": "yes", "PBEsol_on_a_finer_k-mesh": -0.3}, "r²SCAN+rVV10_voltage_on_the_top_electrode_that_would_make_both_equally_stable_to_first_order_V": 0.33}, "what_the_change_does": {"about": "These are against the same capacitor with no change. The changed face was searched afresh, so they include any change in its reconstruction or registry, which can outweigh a small change's own effect. The O comes from O₂ at 0 K, with no zero-point energy or correction of the molecule's binding.", "without_the_change": "It stays polar, with 98% of the bulk's polarisation across its middle.", "polarised_upwards": {"outcome": "It stays polar, with 99% of the bulk's polarisation across its middle.", "shift_of_the_top's_electron_barrier_eV": {"r²SCAN+rVV10": 0.02, "PBEsol": 0.03, "LDA": 0.04, "RPBE": 0.03, "TASK": 0.03, "the_methods_agree_in_sign": "too close to tell"}, "energy_of_the_change_eV_for_each_atom_added": {"r²SCAN+rVV10": -4.3, "PBEsol": -3.99, "LDA": -4.49, "RPBE": -3.38, "the_methods_agree_in_sign": "yes", "PBEsol_on_a_finer_k-mesh": -4.03}}, "polarised_downwards": {"outcome": "It stays polar, with 93% of the bulk's polarisation across its middle.", "shift_of_the_top's_electron_barrier_eV": {"r²SCAN+rVV10": 0.28, "PBEsol": 0.2, "LDA": 0.21, "RPBE": 0.22, "TASK": 0.37, "the_methods_agree_in_sign": "yes"}, "energy_of_the_change_eV_for_each_atom_added": {"r²SCAN+rVV10": -4.02, "PBEsol": -3.75, "LDA": -4.21, "RPBE": -3.19, "the_methods_agree_in_sign": "yes", "PBEsol_on_a_finer_k-mesh": -3.78}}}, "polarised_upwards": {"outcome": "It stays polar, with 99% of the bulk's polarisation across its middle.", "between_the_outermost_cation_planes_A": 17.77, "barriers_at_the_bottom_and_top_eV": {"HSE06's edges on r²SCAN+rVV10's line-up": {"for_electrons": [1.8, 1.82], "for_holes": [3.75, 3.72]}, "r²SCAN+rVV10": {"for_electrons": [1.39, 1.41], "for_holes": [3.02, 2.99]}, "PBEsol": {"for_electrons": [1.16, 1.2], "for_holes": [2.68, 2.64]}, "LDA": {"for_electrons": [1.12, 1.16], "for_holes": [2.68, 2.64]}, "RPBE": {"for_electrons": [1.21, 1.25], "for_holes": [2.73, 2.7]}, "TASK": {"for_electrons": [1.67, 1.7], "for_holes": [3.45, 3.41]}, "PBEsol_on_a_finer_k-mesh": {"for_electrons": [1.17, 1.19], "for_holes": [2.67, 2.65]}}, "upward_field_in_the_film_MV_per_cm": {"r²SCAN+rVV10": 0.1, "PBEsol": 0.2, "LDA": 0.2, "RPBE": 0.2, "TASK": 0.2}, "r²SCAN+rVV10_in_the_middle": {"upward_polarisation_of_its_structure_at_no_field_uC_per_cm2": 53.6, "upward_displacement_field_uC_per_cm2": 53.7, "strain_across_the_film_percent": 0.0}, "r²SCAN+rVV10_cation_planes_from_the_bottom": {"height_A": [0.0, 2.51, 5.06, 7.6, 10.14, 12.69, 15.23, 17.77], "cations'_offset_above_their_layer's_anions_A": [null, 0.27, 0.28, 0.29, 0.29, 0.29, 0.29, 0.27], "that_offset_in_the_bulk_A": [0.29, 0.29, 0.29, 0.29, 0.29, 0.29, 0.29, 0.29], "states_at_the_Fermi_level_per_eV_and_cation": [0.085, 0.0045, 0.00027, 2.7e-05, 2.1e-05, 0.00026, 0.0035, 0.045], "cations'_mean_Bader_charge_e": [2.45, 2.68, 2.68, 2.68, 2.68, 2.68, 2.68, 2.59]}, "r²SCAN+rVV10_interfaces": {"bottom": {"outermost_cations_to_the_electrode's_first_plane_A": 2.79, "that_plane's_buckling_A": 0.27, "outermost_non-metals'_heights_beyond_those_cations_A": {"O": [1.15, 1.2, 1.23, 1.36, 1.37, 1.49]}, "contacts_from_the_film_to_the_electrode": [{"pair": "O–Mo", "per_nm2": 18.8, "shortest_and_mean_A": [2.07, 2.18]}, {"pair": "Zr–Mo", "per_nm2": 26.3, "shortest_and_mean_A": [2.92, 3.42]}], "Bader_charge_of_the_electrode's_nearer_half_e_per_nm2": 3.04, "outermost_non-metals'_mean_Bader_charges_e": {"O": -1.25}, "search": "PET-MAD relaxed 192 structures, and DFT tried 4. In J/m² over the chosen one they had 0.00, 0.04, 0.07, 0.21 in r²SCAN+rVV10, roughly, and 0.00, 0.04, 0.13, 0.20 on PET-MAD."}, "top": {"outermost_cations_to_the_electrode's_first_plane_A": 2.72, "that_plane's_buckling_A": 0.53, "outermost_non-metals'_heights_beyond_those_cations_A": {"O": [0.65, 0.66, 0.79, 0.86, 0.92, 1.05, 1.05, 1.1, 1.17, 1.25, 1.34, 1.34]}, "contacts_from_the_film_to_the_electrode": [{"pair": "O–Mo", "per_nm2": 31.3, "shortest_and_mean_A": [2.05, 2.2]}, {"pair": "Zr–Mo", "per_nm2": 27.5, "shortest_and_mean_A": [2.94, 3.39]}], "Bader_charge_of_the_electrode's_nearer_half_e_per_nm2": 6.96, "outermost_non-metals'_mean_Bader_charges_e": {"O": -1.23}, "search": "PET-MAD relaxed 192 structures, and DFT tried 4. In J/m² over the chosen one they had 0.02, 0.00, 0.17, 0.10 in r²SCAN+rVV10, roughly, and -0.06, 0.00, 0.13, 0.15 on PET-MAD."}}, "r²SCAN+rVV10_structure": {"formula": "O102Zr48Mo55", "cell_A": [[5.269, 0.0, 0.0], [0.0, 15.177, 0.0], [-0.492, 0.41, 31.928]], "only_these_atoms_are_printed": "those from 0.7 Å inside the outermost cations' planes to 3.7 Å outside", "atoms_x_y_z_A": "Mo 3.43 13.20 -2.94; Mo 0.68 14.74 -2.94; Mo 2.12 6.37 -2.88; Mo 3.90 10.66 -2.85; Mo 4.95 5.04 -2.83; Mo 2.44 3.53 -2.75; Mo 0.99 11.92 -2.73; Mo 1.55 9.37 -2.71; Mo 3.00 0.79 -2.70; Mo 5.22 2.13 -2.68; Mo 4.40 7.68 -2.67; O 1.36 4.98 -1.49; O 3.39 9.22 -1.37; O 4.16 3.71 -1.36; O 0.73 13.50 -1.23; O 3.32 14.38 -1.20; O 0.65 8.37 -1.15; Zr 5.09 15.07 -0.07; Zr 2.46 7.70 -0.02; Zr 2.44 12.78 -0.02; Zr 5.09 10.06 -0.01; Zr 2.60 2.55 0.03; Zr 5.14 5.04 0.09; O 0.82 1.60 0.61; O 3.42 6.04 0.70; Zr 2.81 15.13 17.72; Zr 0.19 2.64 17.75; Zr 0.12 12.72 17.76; Zr 2.80 10.05 17.79; Zr 0.24 7.68 17.80; Zr 2.86 4.96 17.82; O 1.27 6.08 18.43; O 3.71 11.72 18.43; O 1.18 0.91 18.56; O 1.10 11.10 18.63; O 3.93 6.63 18.70; O 1.90 3.36 18.82; O 3.87 1.59 18.82; O 4.31 14.26 18.87; O 4.55 4.11 18.95; O 1.87 8.45 19.02; O 4.48 9.37 19.12; O 1.59 13.64 19.12; Mo 2.22 1.70 20.23; Mo 0.97 9.81 20.39; Mo 0.21 0.03 20.39; Mo 3.81 7.99 20.47; Mo 1.47 6.83 20.50; Mo 4.32 5.47 20.50; Mo 3.63 11.00 20.52; Mo 3.20 13.61 20.52; Mo 0.86 12.29 20.57; Mo 4.69 2.71 20.61; Mo 1.97 4.18 20.77"}}, "polarised_downwards": {"outcome": "It stays polar, with 93% of the bulk's polarisation across its middle.", "between_the_outermost_cation_planes_A": 17.72, "barriers_at_the_bottom_and_top_eV": {"HSE06's edges on r²SCAN+rVV10's line-up": {"for_electrons": [1.79, 2.1], "for_holes": [3.75, 3.44]}, "r²SCAN+rVV10": {"for_electrons": [1.38, 1.69], "for_holes": [3.02, 2.72]}, "PBEsol": {"for_electrons": [1.16, 1.38], "for_holes": [2.69, 2.46]}, "LDA": {"for_electrons": [1.11, 1.35], "for_holes": [2.69, 2.45]}, "RPBE": {"for_electrons": [1.21, 1.45], "for_holes": [2.73, 2.49]}, "TASK": {"for_electrons": [1.67, 2.07], "for_holes": [3.44, 3.04]}, "PBEsol_on_a_finer_k-mesh": {"for_electrons": [1.19, 1.38], "for_holes": [2.65, 2.46]}}, "upward_field_in_the_film_MV_per_cm": {"r²SCAN+rVV10": 1.7, "PBEsol": 1.3, "LDA": 1.4, "RPBE": 1.3, "TASK": 2.3}, "r²SCAN+rVV10_in_the_middle": {"upward_polarisation_of_its_structure_at_no_field_uC_per_cm2": -50.4, "upward_displacement_field_uC_per_cm2": -49.6, "strain_across_the_film_percent": 0.0}, "r²SCAN+rVV10_cation_planes_from_the_bottom": {"height_A": [0.0, 2.49, 5.02, 7.56, 10.1, 12.64, 15.2, 17.72], "cations'_offset_above_their_layer's_anions_A": [null, -0.27, -0.28, -0.28, -0.27, -0.27, -0.26, -0.3], "that_offset_in_the_bulk_A": [-0.29, -0.29, -0.29, -0.29, -0.29, -0.29, -0.29, -0.29], "states_at_the_Fermi_level_per_eV_and_cation": [0.17, 0.0081, 0.00064, 4.5e-05, 1.1e-05, 0.00011, 0.0015, 0.026], "cations'_mean_Bader_charge_e": [2.26, 2.67, 2.68, 2.68, 2.68, 2.68, 2.68, 2.66]}, "r²SCAN+rVV10_interfaces": {"bottom": {"outermost_cations_to_the_electrode's_first_plane_A": 2.56, "that_plane's_buckling_A": 0.39, "outermost_non-metals'_heights_beyond_those_cations_A": {"O": [0.27, 0.29, 0.51, 0.86, 0.87, 1.27]}, "contacts_from_the_film_to_the_electrode": [{"pair": "O–Mo", "per_nm2": 12.5, "shortest_and_mean_A": [2.09, 2.18]}, {"pair": "Zr–Mo", "per_nm2": 27.5, "shortest_and_mean_A": [2.8, 3.22]}], "the_film_is_reconstructed_here": "Its atoms under the outermost cations lie up to 0.8 Å from the bulk's sites.", "Bader_charge_of_the_electrode's_nearer_half_e_per_nm2": 0.54, "outermost_non-metals'_mean_Bader_charges_e": {"O": -1.26}, "search": "PET-MAD relaxed 192 structures, and DFT tried 4. In J/m² over the chosen one they had 0.16, 0.07, 0.00, 0.05 in r²SCAN+rVV10, roughly, and -0.09, -0.02, 0.00, 0.00 on PET-MAD."}, "top": {"outermost_cations_to_the_electrode's_first_plane_A": 3.1, "that_plane's_buckling_A": 0.34, "outermost_non-metals'_heights_beyond_those_cations_A": {"O": [1.12, 1.27, 1.31, 1.36, 1.43, 1.64, 1.79, 1.8, 1.82, 1.85, 1.87, 1.9]}, "contacts_from_the_film_to_the_electrode": [{"pair": "O–Mo", "per_nm2": 36.3, "shortest_and_mean_A": [1.97, 2.13]}, {"pair": "Zr–Mo", "per_nm2": 18.8, "shortest_and_mean_A": [3.11, 3.54]}], "Bader_charge_of_the_electrode's_nearer_half_e_per_nm2": 9.48, "outermost_non-metals'_mean_Bader_charges_e": {"O": -1.16}, "search": "PET-MAD relaxed 192 structures, and DFT tried 3. In J/m² over the chosen one they had 0.00, 0.11, 0.31 in r²SCAN+rVV10, roughly, and 0.00, 0.06, 0.26 on PET-MAD."}}, "r²SCAN+rVV10_structure": {"formula": "O102Zr48Mo55", "cell_A": [[5.269, 0.0, 0.0], [0.0, 15.177, 0.0], [1.114, 3.595, 32.047]], "only_these_atoms_are_printed": "those from 0.7 Å inside the outermost cations' planes to 3.7 Å outside", "atoms_x_y_z_A": "Mo 5.16 12.23 -2.73; Mo 2.71 10.76 -2.70; Mo 1.20 3.89 -2.62; Mo 0.85 6.65 -2.61; Mo 3.77 5.25 -2.58; Mo 2.17 13.51 -2.57; Mo 1.53 1.15 -2.57; Mo 3.90 2.48 -2.57; Mo 4.52 15.00 -2.48; Mo 3.12 7.87 -2.41; Mo 0.42 9.50 -2.34; O 4.23 11.01 -1.27; O 3.53 13.73 -0.87; O 3.79 3.82 -0.86; O 1.13 3.99 -0.51; O 3.22 8.20 -0.29; O 0.65 9.35 -0.27; Zr 5.22 2.45 -0.09; Zr 2.50 5.33 -0.09; Zr 2.52 0.19 -0.08; Zr 5.16 7.50 -0.02; Zr 2.57 10.08 0.07; Zr 5.15 12.75 0.20; O 1.88 4.12 17.03; O 1.85 14.25 17.04; Zr 0.12 10.29 17.64; Zr 2.76 12.47 17.67; Zr 0.06 0.03 17.71; Zr 0.16 5.23 17.75; Zr 2.74 7.60 17.76; Zr 2.85 2.49 17.79; O 4.07 11.25 18.83; O 1.42 11.58 18.99; O 3.80 0.85 19.03; O 1.29 6.91 19.08; O 3.95 5.99 19.15; O 0.52 9.29 19.36; O 1.47 1.99 19.51; O 3.83 3.42 19.52; O 3.10 8.79 19.54; O 1.10 4.62 19.57; O 0.43 14.37 19.59; O 3.05 13.30 19.62; Mo 1.69 10.29 20.68; Mo 0.12 6.14 20.72; Mo 2.92 4.84 20.75; Mo 1.37 12.85 20.76; Mo 4.20 11.75 20.79; Mo 3.85 14.65 20.81; Mo 3.30 1.92 20.82; Mo 0.37 3.27 20.84; Mo 4.64 8.88 20.91; Mo 2.32 7.49 20.92; Mo 0.91 0.62 21.02"}}, "notes_on_the_results": {"doubts": ["A finer k-mesh moves one of its differences of energy by 0.23 eV a cell (by 1%), as is shown beside it."]}, "run_times": ["r²SCAN+rVV10 relaxation of the film's bulk crystal in VASP (12 atoms): 608 s on 32 vCPUs (AMD EPYC).", "r²SCAN+rVV10, PBEsol, LDA, RPBE, TASK band edges of the film's bulk crystal in VASP (12 atoms): 92 s on 32 vCPUs (AMD EPYC).", "HSE06 band edges of the film's bulk crystal in VASP (12 atoms): 2,387 s on 32 vCPUs (AMD EPYC).", "r²SCAN+rVV10 Berry phases and PBEsol optical permittivity of the film's bulk crystal in VASP (12 atoms): 736 s on 32 vCPUs (AMD EPYC).", "r²SCAN+rVV10 relaxation of an electrode's bulk crystal in VASP (2 atoms): 164 s on 16 vCPUs (AMD EPYC).", "r²SCAN+rVV10 relaxation and single points of a molecule in VASP (2 atoms): 313 s on 16 vCPUs (AMD EPYC).", "search for an interface's structure with the learned potential PET-MAD, 4 runs (127 to 133 atoms): 542 to 710 s each on 32 vCPUs (AMD EPYC, Intel Xeon).", "first relaxation of a capacitor with the learned potential PET-MAD, 17 runs (163 to 205 atoms): 13 to 83 s each on 8 vCPUs (AMD EPYC, Intel Xeon).", "r²SCAN+rVV10 relaxation of a capacitor in VASP, with steps from PET-MAD, 18 runs (163 to 205 atoms): 1,629 to 6,405 s each on 32 vCPUs (AMD EPYC, Intel Xeon).", "r²SCAN+rVV10 single point of a capacitor in VASP, with Bader charges by critic2, 3 runs (199 to 205 atoms): 877 to 1,734 s each on 32 vCPUs (AMD EPYC).", "PBEsol, LDA, RPBE single points of a capacitor in VASP, 3 runs (199 to 205 atoms): 1,480 to 1,703 s each on 32 vCPUs (AMD EPYC, Intel Xeon).", "PBEsol single point of a capacitor in VASP, 3 runs (199 to 205 atoms): 1,177 to 1,472 s each on 32 vCPUs (AMD EPYC).", "r²SCAN+rVV10 single point of a capacitor with spin in VASP, 3 runs (199 to 205 atoms): 2,272 to 3,055 s each on 32 vCPUs (AMD EPYC, Intel Xeon).", "TASK single point of a capacitor in VASP, 3 runs (199 to 205 atoms): 1,340 to 2,029 s each on 32 vCPUs (AMD EPYC, Intel Xeon).", "r²SCAN+rVV10 band edges and Berry phase of a crystal that repeats the film's middle in VASP, 3 runs (12 atoms): 76 to 121 s each on 32 vCPUs (AMD EPYC)."]}